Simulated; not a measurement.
{"formula": "AgSn2TeSe2", "space_group": "Cmc2_1", "property": "plasma frequency and Fermi velocity", "method": {"name": "r²SCAN+rVV10", "program": "The DFT code and BoltzTraP2 26.3.1", "known_error": "In our tests on 28 metals, its plasma frequencies missed the measured ones by 13% in the median and were mostly too high, most of all in the magnets Fe and FeSn, at 1.7 and 2.6 times the measured."}, "notes": ["BoltzTraP2 interpolated the bands from 1940 irreducible k-points. The sums over the Fermi surface are at 300 K, without spin–orbit coupling. The plasma frequency is Drude's, unscreened. All electrons are taken to have one mean free path λ, which isn't calculated. Correlations that make electrons heavier are left out."], "structure": {"cell": {"a": 12.301, "b": 6.985, "c": 7.888}, "sites": [["Ag", "4a", 0, 0.2119, 0], ["Sn", "8b", 0.1623, 0.2895, 0.4591], ["Te", "4a", 0, 0.4285, 0.7066], ["Se", "8b", 0.1749, 0.0454, 0.128]], "relaxed_in": "r²SCAN+rVV10", "starting_structure": "a calculated one from the Alexandria database"}, "values": {"plasma_frequency_eV": 2.23, "rms_fermi_velocity_1e5_m_per_s": 3.74, "resistivity_times_mean_free_path_1e-16_ohm_m2": 40.8, "lowest_plasma_frequency_eV": 1.13, "highest_plasma_frequency_eV": 3.01, "resistivity_times_mean_free_path_along_best_axis_1e-16_ohm_m2": 23.8, "resistivity_times_mean_free_path_along_worst_axis_1e-16_ohm_m2": 129}, "ground_state": {"method": "r²SCAN+rVV10", "program": "dft", "energy_above_hull_meV_per_atom": 116, "magnetic_order": "none"}, "notes_on_the_results": {"notes": ["The plasma frequency is 3.01 eV along c, 2.16 along b and 1.13 along a, with a root mean square of 2.23. On their own k-mesh, these sums have 0.39 states per eV and atom at the Fermi level.", "The resistivity times λ is 23.8 × 10⁻¹⁶ Ω m² along c, 42.0 along b and 129 along a, with a harmonic mean of 40.8."]}, "run_times": {"this_property": ["r²SCAN+rVV10 single point with band energies, 10 runs (12 atoms, 144 k-points): from 19 s (bands at 51 k-points) to 1.8 min (bands at 970 k-points) on 16 vCPUs (AMD EPYC), summing to 10 min.", "BoltzTraP2, band interpolation and Boltzmann transport, 5 runs (12 atoms, 3 bands): from 2 s (51 irreducible k-points) to 20 s (1,940 irreducible k-points) on 4 vCPUs (AMD EPYC), summing to 31 s.", "Together these used 2.7 vCPU-hours."]}}